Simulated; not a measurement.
{"formula": "FeB", "space_group": "Pnma", "property": "the elastic constants, and the bulk, shear and Young's moduli", "method": {"name": "small strains, starting from the crystal as relaxed in RPBE", "program": "our DFT code", "run_in": "RPBE", "as_run": ["Our DFT code strained the relaxed crystal, in RPBE."], "in_general": "The cell is strained slightly along each independent direction, its atoms are relaxed, and the elastic constants are read from the stresses, in the ground state's own method and magnetic order. The moduli are Hill's means for a dense polycrystal at 0 K. They say how a perfect crystal gives at first, and nothing of when it yields or breaks. Our DFT code, VASP or ABINIT gives the forces and stresses, and our own scripts fit the constants to them. Outside our DFT code they also relax the atoms, and they correct VASP's stress for its cutoff."}, "notes": ["Our DFT code strained the relaxed crystal, in RPBE."], "structure": {"cell": {"a": 5.461, "b": 2.958, "c": 4.019}, "sites": [["Fe", "4c", 0.1779, 0.25, 0.1202], ["B", "4c", 0.0346, 0.25, 0.6187]], "relaxed_in": "RPBE", "starting_structure": "a measured one from the Crystallography Open Database"}, "values": {"bulk_modulus_in_GPa": 265, "shear_modulus_in_GPa": 138, "Young's_modulus_in_GPa": 353}, "notes_on_the_results": {"notes": ["Elastic constants in GPa (atoms relaxed under strains of about 2%, x along a and y in the plane of a and b): C₁₁ = 356, C₁₂ = 224, C₁₃ = 166, C₂₂ = 427, C₂₃ = 183, C₃₃ = 472, C₄₄ = 198, C₅₅ = 116, C₆₆ = 184.", "A polycrystal, by Hill's mean: bulk modulus 265 GPa, shear modulus 138 GPa, Young's modulus 353 GPa, Poisson's ratio 0.28."]}, "run_times": {"this_calculation": ["Our DFT code, RPBE relaxation in a fixed cell for the elastic constants, 7 runs (8 atoms, 5,083 k-points, spin-polarised): from 33 s (3 steps) to 3.5 min (5 steps) on 16 vCPUs (AMD EPYC), summing to 13 min."]}}